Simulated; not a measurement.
{"formula": "Rb2KAsF6", "space_group": "Fm-3m", "property": "refractive index and optical absorption", "method": {"name": "r²SCAN by independent particles, moved to HSE06's gap, without excitons, local fields, phonons or spin–orbit coupling", "program": "dft", "known_error": "In our tests on 54 crystals with direct gaps over 1.2 eV, it missed the refractive index measured below the gap by 3% on average, while Abbe numbers were about a quarter too high, and absorption near the edge was often only half the measured."}, "notes": ["The onsets rest on HSE06's gap, which is too narrow in such halides, and leave out excitons, which lower a real edge and so take back part of that error. In our tests on five, that gap lay from 1.5 eV under the measured edge of absorption to 0.3 above it.", "The remaining notes are on the crystal's structure and ground state.", "The gap of a halide in r²SCAN is typically 25 to 35% too narrow, by our tests."], "structure": {"cell": {"a": 9.084}, "sites": [["Rb", "8c", 0.25, 0.25, 0.25], ["K", "4a", 0, 0, 0], ["As", "4b", 0.5, 0.5, 0.5], ["F", "24e", 0.2745, 0, 0]], "relaxed_in": "r²SCAN", "starting_structure": "a calculated one from the Materials Project"}, "values": {"refractive_index_at_long_wavelengths": 1.54, "electronic_permittivity": 2.36, "refractive_index_at_589_nm": 1.56, "abbe_number": 41, "onset_of_direct_absorption_at_1_per_μm_eV": 5.92, "onset_above_band_gap_eV": 0.01, "onset_of_direct_absorption_at_10_per_μm_eV": 5.97, "direct_absorption_at_589_nm_per_μm": 0, "efficiency_of_an_ideal_solar_cell_0.5_μm_thick_by_direct_absorption_percent": 0.0}, "ground_state": {"method": "r²SCAN", "program": "dft", "energy_above_hull_meV_per_atom": 76, "magnetic_order": "none"}, "notes_on_the_results": {"notes": ["Every transition is moved up by 0.94 eV, which makes the least direct gap 5.92 eV, as in HSE06. That is also its band gap, to within 0.02 eV.", "The transition across r²SCAN's least direct gap, at L, is allowed: its Kane energy 2|p|²/m is 1.69 eV, as a mean over polarisations.", "Up to 13 eV, the mean ε₂, smoothed by 0.1 eV, has 5 peaks, of which the lowest in energy and the most prominent are 2.5 at 6.2 eV, 5.8 at 6.6 eV, 2.6 at 9.7 eV and 5.1 at 10.4 eV.", "The remaining notes are on the crystal's structure and ground state.", "Another structure of this formula, one from OQMD in space group P2_1/c, lies 11 meV per atom below the crystal."]}, "run_times": {"this_property": ["HSE06 single point with band energies (10 atoms, 3×3×3 k-mesh, bands at 3 k-points): 8 s on 16 vCPUs (AMD EPYC).", "r²SCAN single point with independent-particle optics (10 atoms, 5×5×5 k-mesh, 80 bands, k·p interpolation between the k-points): 13 s on 4 vCPUs (AMD EPYC).", "r²SCAN single point with independent-particle optics (10 atoms, 5×5×5 k-mesh, 1 k-point for the optics, 23 empty bands): 7 s on 4 vCPUs (AMD EPYC).", "Together these used 3.5 vCPU-minutes."]}}